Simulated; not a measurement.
{"formula": "K3La2CeTe6", "space_group": "C2/m", "property": "refractive index and optical absorption", "method": {"name": "r²SCAN+rVV10 by independent particles, moved to HSE06's gap, without excitons, local fields, phonons or spin–orbit coupling", "program": "dft", "known_error": "We have no test on magnets, and in our tests on 54 other crystals with direct gaps over 1.2 eV, it missed the refractive index measured below the gap by 3% on average."}, "notes": ["Spin–orbit coupling, which is left out, splits a partly filled f shell, and may change the gap and this spectrum markedly.", "The onsets share the error of HSE06's gap. We have no test on such magnets, and in our tests on 44 magnetic insulators of 3d metals HSE06 missed the measured gap by 0.7 eV on average.", "Coordinates of k are in the reciprocal axes of the conventional cell.", "The remaining notes are on the crystal's structure and ground state.", "r²SCAN leaves the 4f electron of trivalent Ce at the Fermi level, which can make an insulator a metal. A partly filled 4f shell has several states in r²SCAN, and a calculation can end in one that is up to 0.1 eV per atom above the lowest.", "r²SCAN+rVV10 can choose the wrong magnetic order, or give one to a crystal that really has none."], "caution": "The crystal's structure or ground state is in some doubt; see the notes after the results.", "structure": {"cell": {"a": 8.092, "b": 14.016, "c": 8.512, "beta": 108.48}, "sites": [["K", "2a", 0, 0, 0], ["K", "4g", 0, 0.3328, 0], ["La", "4h", 0, 0.1666, 0.5], ["Ce", "2d", 0, 0.5, 0.5], ["Te", "4i", 0.2423, 0, 0.72], ["Te", "8j", 0.2388, 0.3345, 0.7199]], "relaxed_in": "r²SCAN+rVV10", "starting_structure": "a calculated one from the Alexandria database"}, "values": {"refractive_index_at_long_wavelengths": 2.25, "electronic_permittivity": 5.06, "refractive_index_at_589_nm": 2.37, "refractive_index_at_589_nm_by_polarisation": {"perpendicular to the ab plane": 2.26, "along b": 2.42, "along a": 2.42}, "birefringence_at_long_wavelengths": 0.124, "birefringence_at_589_nm": 0.16, "abbe_number": null, "onset_of_direct_absorption_at_1_per_μm_eV": 3.61, "onset_above_band_gap_eV": 1.42, "onset_of_direct_absorption_at_10_per_μm_eV": 4.02, "direct_absorption_at_589_nm_per_μm": 0, "efficiency_of_an_ideal_solar_cell_0.5_μm_thick_by_direct_absorption_percent": 2.2}, "ground_state": {"method": "r²SCAN+rVV10", "program": "dft", "energy_above_hull_meV_per_atom": 0, "magnetic_order": "ferromagnetic", "kind_of_order_is_decided_in_this_method": false}, "notes_on_the_results": {"notes": ["Every transition is moved up by 1.53 eV, which makes the least direct gap 2.59 eV, as in HSE06. The band gap in HSE06 is 2.19 eV, and without a phonon or the flip of a spin nothing is absorbed between the two.", "The transition across r²SCAN+rVV10's least direct gap, at the zone-boundary point k = (0, 1, 0.5), is forbidden or nearly so: its Kane energy 2|p|²/m is under 0.01 eV. The first transition at that point whose mean Kane energy is 1 eV or more lies 1.86 eV higher.", "Direct absorption that is under 1 per μm, but can still matter in a thick piece, begins at the least direct gap of 2.59 eV.", "Some polarisation reaches 1 per μm at 3.59 eV, and at 3.73 eV all of them do, a spread of 0.14 eV. The first polarisation lies along b and the last perpendicular to the ab plane, 90° apart.", "Up to 10 eV, the mean ε₂, smoothed by 0.1 eV, has peaks of 9.0 at 4.5 eV and 8.8 at 6.9 eV.", "The mean index rises by 0.1066 from 656 to 486 nm, for an Abbe number of 12.9, which doesn't count, since the crystal absorbs at or near those wavelengths.", "Sunlight (AM1.5G) offers 10.9 mA/cm² above the band gap of 2.19 eV, of which a film 500 nm thick on a mirror, with no reflection at its front, absorbs 1.3 by direct transitions. With only the radiative loss of a perfect absorber with that gap, a film's efficiency would be 2.2%. That is as uncertain as the absorption near the edge.", "The shift exceeds the gap that it corrects, so the strength of the absorption near the edge is uncertain. Where that absorption is strong, the index is uncertain too, even at long wavelengths. In a magnet one shift for all transitions is crude, and those within an ion's own shell, which colour many such crystals, are missing. If p, d or f levels of Te form a band edge, spin–orbit coupling mixes them, which can brighten a weak or forbidden transition, though not one that parity forbids, and can shrink the spread between polarisations. r²SCAN+rVV10 misplaces the f levels of La and Ce, so the transitions from or to them are unreliable.", "The remaining notes are on the crystal's structure and ground state.", "The magnetic order is undecided, since the lowest states are too close to rank with confidence. The spins lie 8.1 Å or more apart and hardly couple, so they would be paramagnetic at all but the lowest temperatures.", "Beside the open 4f shell of trivalent Ce, the gap in r²SCAN+rVV10 usually opens at the 4f levels, and one of this size was typically a third of HSE06's in our tests."]}, "run_times": {"this_property": ["HSE06 single point with band energies (12 atoms, 3×3×3 k-mesh, bands at 7 k-points, spin-polarised): 9.6 min on 16 vCPUs (Intel Xeon).", "r²SCAN+rVV10 single point with independent-particle optics, 2 runs (12 atoms, 100 k-points, spin-polarised): 1.9 min (1 k-point for the optics, 58 empty bands) and 30 min (113 empty bands, k·p interpolation between the k-points) on 16 vCPUs (Intel Xeon).", "Together these used 11 vCPU-hours."]}}